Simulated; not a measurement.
{"material": "amorphous Ta₅₃Ti₃₆Ge₁₁ oxide", "family": "optical oxide films and glasses", "design": {"base": "Ta", "second": "Ti", "second_percent": 36, "third": "Ge", "third_percent": 11, "fourth": null, "fourth_percent": 0}, "nominal_atomic_percent": {"Ge": 3.37, "O": 69.37, "Ta": 16.23, "Ti": 11.03}, "method": "One cell of this glass, which learned potentials quenched from the melt and DFT then relaxed. One cell's values scatter about the glass's. Springs kept the hot anions from pairing. So fast a quench leaves more disorder than a real glass has, and the composition may really crystallise or unmix. VASP then calculated the cells in r²SCAN+rVV10 at one k-point, without spin. A cell counts as relaxed if no force is over 0.15 eV/Å. A learned potential proposes how the ions follow a strain or a field, and directions in which it slides are pinned. That can leave one cell's modulus a fifth too high. The moduli are Voigt's averages, an upper bound. Neighbours are counted within 1.32 times the cation's usual distance to its three nearest anions, and their means are over the cations. The mean bond length averages each kind of bond's median. The formation energy is from the elements' crystals and molecules, whose runs had their own cutoff and k-meshes, with no correction. The electrons' responses are plain r²SCAN's. The spectrum is of independent electrons on a finer mesh, with the empty bands raised by HSE06's shift. Tauc's line is fitted where α is 30,000 to 200,000 per cm, and no gap is given where it ends well below the cells' lowest transitions. The index is at 633 nm, from ε∞ in a finite field, with that spectrum's dispersion.", "check_against_measurements": {"summary": "Against measurements on dense films and bulk glasses of oxides and oxynitrides, this method's mean error, and its root-mean-square error in a change, were: density 1% low and 5% (45 cases); Young's modulus 18% low and 21% (29 cases); index 1% high and 3% (34 cases); dielectric constant κ 3% low and 37% (76 cases); Tauc gap 13% low and 23% (31 cases, and 1 with no value). Over amorphous materials of all sorts, they were 1% high and 2% for 50 bond lengths, and 1% high and 13% for 53 coordination numbers. No formation energy or thermal conductivity was compared.", "properties": {"density": {"bar": "met", "least_change_taken_as_resolved": "12%"}, "Young's modulus": {"bar": "missed, with an error in a change of 21% (23% among films), against a bar of 11% and 64% for predicting no change", "least_change_taken_as_resolved": "26%"}, "refractive index": {"bar": "missed, with an error in a change of 4.1% among films, against a bar of 3.5% and 19% for predicting no change", "least_change_taken_as_resolved": "7%"}, "dielectric constant κ": {"bar": "missed, with an error in a change of 37% (45% among films), against a bar of 15% and 90% for predicting no change", "least_change_taken_as_resolved": "57%"}, "Tauc gap": {"bar": "missed, with an error in a change of 23%, against a bar of 9% and 39% for predicting no change", "least_change_taken_as_resolved": "26%"}, "mean bond length": {"bar": "missed, with an error in a change of 2.7% among films, against a bar of 2% and 22% for predicting no change", "least_change_taken_as_resolved": "4%"}, "mean coordination number": {"bar": "missed, with an error in a change of 13% (15% among films), against a bar of 10% and 69% for predicting no change", "least_change_taken_as_resolved": "17%"}}}, "atoms_in_the_cell": {"Ge": 3, "O": 68, "Ta": 16, "Ti": 11}, "density_g_per_cm3": 6.26, "youngs_modulus_gpa": 109.723, "mean_coordination": 5.5, "mean_bond_length_angstrom": 1.934, "formation_energy_ev_per_atom": -2.985, "bulk_modulus_gpa": 95.205, "shear_modulus_gpa": 41.946, "failures": [], "structure_from_the_learned_potential": {"cubic_cell_side_angstrom": 10.799, "positions_angstrom": {"Ge": [[4.396, 8.752, 0.24], [5.975, 2.396, 3.07], [2.627, 0.832, 8.296]], "O": [[2.521, 10.741, 9.797], [10.205, 2.191, 0.166], [3.432, 4.24, 6.422], [3.654, 2.611, 1.349], [3.983, 8.21, 4.172], [10.278, 5.75, 4.563], [1.267, 0.449, 7.177], [6.478, 1.901, 1.266], [9.51, 9.823, 7.323], [7.105, 5.09, 6.04], [4.152, 0.202, 7.795], [8.438, 10.676, 0.16], [4.845, 0.916, 3.101], [0.858, 5.154, 7.284], [4.873, 8.66, 6.772], [1.332, 2.702, 5.727], [9.37, 1.492, 6.161], [8.462, 7.421, 10.595], [8.248, 3.623, 8.004], [3.318, 0.145, 5.425], [3.825, 5.201, 2.218], [2.432, 1.837, 3.421], [7.365, 1.861, 4.015], [9.847, 3.033, 3.659], [6.952, 10.246, 2.342], [2.739, 2.546, 8.409], [2.889, 10.005, 2.908], [10.785, 9.213, 0.846], [8.679, 10.046, 4.681], [4.743, 3.268, 4.193], [4.627, 8.145, 9.369], [5.215, 5.795, 4.34], [8.348, 3.913, 0.034], [0.729, 4.257, 9.985], [4.389, 7.562, 1.605], [0.036, 8.26, 5.346], [6.81, 6.078, 8.701], [2.754, 6.031, 8.83], [5.965, 9.565, 4.665], [6.246, 8.885, 0.282], [1.484, 7.286, 3.218], [6.437, 7.44, 3.149], [9.202, 7.004, 7.088], [6.33, 4.069, 2.346], [1.351, 0.654, 1.201], [7.506, 7.852, 5.371], [2.01, 8.544, 8.392], [1.721, 4.767, 4.102], [5.873, 2.994, 6.899], [10.765, 10.596, 9.55], [9.476, 0.629, 2.447], [0.23, 0.451, 4.442], [9.016, 8.186, 2.474], [0.094, 2.596, 8.125], [7.119, 8.775, 8.451], [6.171, 0.363, 9.479], [4.934, 6.299, 6.696], [8.731, 1.52, 8.891], [6.177, 5.759, 0.552], [4.483, 10.534, 0.759], [9.647, 5.336, 8.947], [10.109, 5.748, 1.744], [2.57, 8.696, 0.583], [0.454, 7.294, 10.199], [1.242, 3.829, 1.871], [6.112, 3.054, 9.61], [6.807, 0.551, 6.995], [2.385, 7.081, 6.172]], "Ta": [[9.88, 7.453, 0.931], [3.422, 7.319, 7.705], [2.828, 3.752, 2.84], [9.762, 3.417, 9.494], [10.096, 0.78, 7.781], [5.794, 10.123, 7.836], [10.22, 0.458, 0.777], [8.123, 5.524, 7.54], [5.588, 7.523, 5.203], [6.653, 0.113, 0.524], [1.291, 9.237, 9.98], [10.745, 4.57, 3.157], [9.173, 1.244, 4.284], [7.605, 8.976, 3.476], [5.162, 4.38, 5.807], [3.11, 0.87, 1.73]], "Ti": [[1.704, 1.074, 5.097], [4.332, 10.252, 4.204], [9.228, 8.552, 6.113], [5.533, 5.941, 2.261], [6.81, 7.622, 9.741], [0.978, 6.792, 4.969], [0.788, 5.736, 9.06], [6.9, 2.234, 8.193], [2.909, 8.165, 2.634], [6.651, 3.865, 0.376], [1.833, 3.605, 7.18]]}}, "structure_relaxed_by_dft": {"cubic_cell_side_angstrom": 10.784, "positions_angstrom": {"Ge": [[4.39, 8.749, 0.239], [5.95, 2.394, 3.039], [2.648, 0.822, 8.277]], "O": [[2.539, 10.723, 9.787], [10.168, 2.208, 0.188], [3.42, 4.222, 6.408], [3.665, 2.635, 1.374], [3.973, 8.181, 4.162], [10.263, 5.746, 4.584], [1.27, 0.441, 7.173], [6.455, 1.904, 1.249], [9.494, 9.811, 7.327], [7.103, 5.088, 6.016], [4.174, 0.198, 7.766], [8.437, 10.64, 0.154], [4.828, 0.91, 3.091], [0.847, 5.144, 7.276], [4.885, 8.625, 6.762], [1.323, 2.696, 5.715], [9.351, 1.496, 6.169], [8.438, 7.392, 10.598], [8.256, 3.615, 7.986], [3.304, 0.126, 5.42], [3.802, 5.226, 2.23], [2.425, 1.827, 3.416], [7.335, 1.871, 4.005], [9.819, 3.028, 3.682], [6.926, 10.238, 2.338], [2.745, 2.539, 8.404], [2.884, 9.989, 2.887], [10.775, 9.212, 0.834], [8.65, 10.045, 4.695], [4.706, 3.261, 4.172], [4.619, 8.1, 9.36], [5.211, 5.773, 4.321], [8.321, 3.947, 0.034], [0.742, 4.255, 9.979], [4.39, 7.567, 1.61], [0.047, 8.278, 5.329], [6.801, 6.047, 8.671], [2.762, 5.999, 8.814], [5.953, 9.548, 4.66], [6.237, 8.881, 0.267], [1.457, 7.279, 3.202], [6.442, 7.422, 3.134], [9.208, 7.007, 7.086], [6.309, 4.081, 2.33], [1.342, 0.664, 1.194], [7.512, 7.836, 5.344], [2.015, 8.532, 8.376], [1.728, 4.78, 4.123], [5.875, 2.983, 6.885], [10.768, 10.617, 9.54], [9.453, 0.625, 2.46], [0.218, 0.444, 4.442], [9.021, 8.199, 2.471], [0.097, 2.597, 8.127], [7.109, 8.734, 8.449], [6.183, 0.374, 9.443], [4.916, 6.27, 6.674], [8.716, 1.527, 8.896], [6.142, 5.765, 0.522], [4.478, 10.528, 0.757], [9.639, 5.335, 8.94], [10.085, 5.741, 1.754], [2.565, 8.678, 0.575], [0.447, 7.295, 10.184], [1.236, 3.818, 1.911], [6.104, 3.052, 9.588], [6.834, 0.538, 6.962], [2.381, 7.069, 6.163]], "Ta": [[9.876, 7.44, 0.931], [3.424, 7.305, 7.702], [2.843, 3.757, 2.886], [9.742, 3.414, 9.492], [10.096, 0.78, 7.781], [5.82, 10.096, 7.808], [10.199, 0.462, 0.786], [8.129, 5.509, 7.518], [5.586, 7.507, 5.181], [6.648, 0.106, 0.517], [1.289, 9.232, 9.97], [10.725, 4.562, 3.166], [9.137, 1.248, 4.294], [7.604, 8.968, 3.473], [5.156, 4.371, 5.796], [3.107, 0.886, 1.722]], "Ti": [[1.694, 1.063, 5.089], [4.32, 10.231, 4.191], [9.227, 8.545, 6.108], [5.515, 5.94, 2.257], [6.789, 7.571, 9.742], [0.975, 6.786, 4.967], [0.798, 5.729, 9.052], [6.899, 2.212, 8.183], [2.893, 8.15, 2.619], [6.623, 3.88, 0.357], [1.828, 3.597, 7.174]]}}, "run_times": ["melt and quench on the learned potential PET-MAD-S 1.6 (with VASP's single points, to correct its pressure), 6 runs (98 to 101 atoms): 6,969 to 10,234 s each on 4 vCPUs (AMD EPYC).", "r²SCAN+rVV10 relaxation in VASP, 6 runs (98 to 101 atoms): 642 to 6,403 s each on 16 vCPUs (AMD EPYC, Intel Xeon).", "r²SCAN response to a field in VASP, 4 runs (98 to 101 atoms): 1,176 to 2,462 s each on 16 vCPUs (AMD EPYC, Intel Xeon).", "r²SCAN response to a field in VASP (again, by damped steps, as the Born charges had missed their sum rule) (98 atoms): 3,397 s on 16 vCPUs (AMD EPYC).", "r²SCAN+rVV10 force constants in VASP, 4 runs (98 to 101 atoms): 1,155 to 1,377 s each on 16 vCPUs (AMD EPYC, Intel Xeon).", "r²SCAN+rVV10 elastic constants in VASP, 6 runs (98 to 101 atoms): 2,179 to 3,060 s each on 16 vCPUs (AMD EPYC, Intel Xeon).", "HSE06 levels in VASP, 4 runs (98 to 101 atoms): 198 to 370 s each on 16 vCPUs (AMD EPYC, Intel Xeon).", "r²SCAN optical spectrum in VASP, 4 runs (98 to 101 atoms): 624 to 917 s each on 16 vCPUs (AMD EPYC, Intel Xeon)."]}